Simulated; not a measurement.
{"formula": "Rb3At2Br", "space_group": "Immm", "property": "band gap", "method": {"name": "HSE06, without phonons or spin–orbit coupling, but for the values that name the coupling", "program": "dft", "known_error": "We have no test against measurement on compounds of At, and in our tests on ten ionic halides to which it gave 4 to 6 eV, HSE06 was 1.1 to 2.6 eV narrower than the measured band gap."}, "notes": ["The change that spin–orbit coupling makes to the gap is from HSE06 made self-consistent with it.", "The remaining notes are on the crystal's structure and ground state.", "Nearly all the compounds of At from which the hull is built are copies of like elements' compounds, so a missing competing phase is likelier than usual.", "Spin–orbit coupling, left out unless a result names it, is strong in At. In our r²SCAN tests it raised four astatides' formation energies by 0.2 eV per At atom, lowered KAtF₄'s by as much, and narrowed the astatides' gaps by up to 0.9 eV."], "values": {"band_gap_eV": 4.07, "gap_type": "direct", "valence_top_at": "Γ", "conduction_bottom_at": "Γ", "least_direct_gap_eV": 4.07, "band_gap_with_spin_orbit_eV": 3.24, "least_direct_gap_with_spin_orbit_eV": 3.24}, "structure": {"cell": {"a": 5.105, "b": 7.296, "c": 15.459}, "sites": [["Rb", "2a", 0, 0, 0], ["Rb", "4i", 0, 0, 0.3492], ["At", "4j", 0.5, 0, 0.1721], ["Br", "2d", 0.5, 0, 0.5]], "relaxed_in": "r²SCAN+rVV10", "starting_structure": "a guess, made by putting other elements into another crystal's structure, with its cell estimated from like compounds, by learned potentials and a fit to DFT's volumes"}, "ground_state": {"method": "r²SCAN+rVV10", "program": "dft", "energy_above_hull_meV_per_atom": 15, "band_gap_eV": 3.62, "band_gap_with_spin_orbit_eV": 2.86, "magnetic_order": "none"}, "run_times": {"this_property": ["HSE06 single point with band energies (6 atoms, 32 k-points, bands at 3 k-points): 28 s on 16 vCPUs (Intel Xeon).", "HSE06 single point (6 atoms, 16 k-points): 5 s on 16 vCPUs (AMD EPYC).", "HSE06+SOC single point (6 atoms, 16 k-points): 76 s on 16 vCPUs (Intel Xeon).", "Together these used 29 vCPU-minutes."]}}